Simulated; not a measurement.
{"formula": "MgZnSe2", "space_group": "P-4m2", "property": "point defect", "of": {"defect": "Al on Mg's site"}, "method": {"name": "DD-RSH-CAM supercell at one k-point, with the atoms relaxed from where r²SCAN+rVV10 left them after a search in PBEsol, and corrected for its size, with r²SCAN+rVV10's changes of energy in a larger supercell of 96 atoms", "program": "VASP 6.6.1, with our DFT code for the band gap and the permittivities, and pydefect 0.10.1 for the correction", "known_error": "Seventeen donors' levels were 0.19 eV from measured ones on average, but the six deeper than 0.1 eV were 0.4 off and the worst 1.7; those tests had no larger supercell and no relaxation in the hybrid."}, "notes": ["Charges from +1 to −1 were calculated, in a supercell of 48 atoms whose images lie 10.8 Å apart. There, at one mean-value k-point, away from Γ, VASP relaxed eight defect structures with PBEsol, and then, with r²SCAN+rVV10, the best at each charge that the defect held. A relaxation stops, often at its first step in the second functional, once it is predicted to gain under 4 meV more in the first or 8 meV in the second, and that gain is counted. One that runs out of steps may have up to 50 meV left. The size correction (after Kumagai and Oba) uses a static permittivity of 7.8 to 8.1 by axis.", "A DX centre isn't ruled out, since the search has missed that deep state of charge −1 in other such donors. Only the nearest neighbours are listed, so longer bonds may be left out.", "A shallow level's depth isn't the hybrid's own, since the model takes its mass and permittivity from the study in r²SCAN.", "The remaining notes are on the crystal's structure and ground state.", "The gap in r²SCAN+rVV10 is typically 20 to 30% too narrow, by our tests."], "caution": "The crystal's structure or ground state is in some doubt; see the notes after the results.", "structure": {"cell": {"a": 4.08, "c": 5.817}, "sites": [["Mg", "1a", 0, 0, 0], ["Zn", "1c", 0.5, 0.5, 0.5], ["Se", "2g", 0, 0.5, 0.2629]], "relaxed_in": "r²SCAN+rVV10", "starting_structure": "an ordered model of a disordered alloy, made by putting other elements into a structure from the Materials Project or the Crystallography Open Database and relaxing it with the learned potential PET-OMat"}, "values": {"host_band_gap_eV": 3.73, "stable_charges": [1, 0], "further_charges_may_be_stable": true, "transition_levels": [{"charges": "+1/0", "above_valence_band_eV": 3.69, "below_conduction_band_eV": 0.04, "kind": "shallow donor"}]}, "ground_state": {"method": "r²SCAN+rVV10", "program": "our DFT code", "energy_above_hull_meV_per_atom": 30, "magnetic_order": "none"}, "notes_on_the_results": {"notes": ["VASP then relaxed the perfect cell and three of the defect's structures in DD-RSH-CAM, on the same lattice but without dispersion forces. The perfect cell's atoms moved by up to 0.02 Å, which gained 0.05 eV, and the defect's structures were given the same moves beforehand. The valence-band top is the perfect cell's highest level, moved by r²SCAN's step from its k-point to the true top, and the gap of 3.7 eV is DD-RSH-CAM's by our DFT code. DD-RSH-CAM's share of exact exchange falls from 100% at short range to 19% at long range, which is the inverse of the crystal's electronic permittivity, and is half way between at 0.4 Å.", "With r²SCAN+rVV10, VASP also relaxed the states that are stable or nearly so in a larger supercell, of 96 atoms whose images lie 14.2 Å apart, and corrected them likewise. That changed their energies by −0.02 eV at +1. DD-RSH-CAM wasn't run in that cell, and its energies at those charges are given the same changes.", "As the Fermi level rises through the gap, the defect's charge goes from +1 to 0. (+1/0) is shallow: no deeper state of its electron was found, and a hydrogen-like model with a calculated band mass of 0.18 free-electron masses binds it by roughly 0.038 eV. No negative state was found to be stable in the gap (though the crossing (+1/−1) lies only 0.16 eV inside the conduction band).", "Counting from the valence-band top, the study from r²SCAN+rVV10's energies, in HSE06's gap of 2.9 eV, has (+1/0) shallow, about 0.038 eV from the conduction-band bottom by a hydrogen-like model.", "At a charge of +1, it has 4 Se at 2.41 Å, where Mg had 4 Se at 2.54 Å.", "At a charge of −1 it can rearrange, but the best such structure that was found misses being stable by 0.35 eV where it comes nearest: it has 4 Se at 2.46 to 2.80 Å and 1 Zn at 2.53 Å, where Mg had 4 Se at 2.54 Å, and lies 0.7 Å off the site, and one Zn atom has moved 1.3 Å towards the defect's site.", "In DD-RSH-CAM some of the charge is in a band at a charge of 0, so that state is left out.", "The defect's own relaxation in DD-RSH-CAM gained 0.00 eV at +1 and 0.03 eV at −1.", "These further numbers aren't settled. A state at a charge of 0 isn't counted, since some of the charge is in a band. If it is counted, then by DD-RSH-CAM's own states, at +1, 0 and −1, (+1/0) lies 0.46 eV inside the conduction band. The energy of so spread an electron depends on the cell. At its one k-point, the perfect crystal's lowest empty level lies 1.08 eV above the conduction-band bottom, and the electron gains up to 0.33 eV by exchange with itself.", "The remaining notes are on the crystal's structure and ground state.", "Another structure of this formula, one from Alexandria in space group Pna2_1, lies 6 meV per atom below the crystal."]}, "run_times": {"this_property": ["Our DFT code, r²SCAN DFPT permittivity and Born charges with their ground state (4 atoms, 150 k-points, further k-points of its own for the field's response): 29 s on 4 vCPUs (AMD EPYC).", "Our DFT code, RPA@r²SCAN dielectric matrix at one q-point with its ground state (4 atoms, 4 k-points, 869 empty bands, 150 eV screening cutoff): 8 s on 4 vCPUs (AMD EPYC).", "Our DFT code, DD-RSH-CAM single point (4 atoms, 108 k-points): 15 s on 16 vCPUs (AMD EPYC).", "Our DFT code, DD-RSH-CAM's screened stand-in single point with band energies (4 atoms, 108 k-points, bands at 1 k-point): 17 s on 16 vCPUs (AMD EPYC).", "Our DFT code, r²SCAN single point, 2 runs (4 atoms): 5 s (96 k-points) and 6 s (392 k-points) on 4 vCPUs (AMD EPYC).", "Our DFT code, r²SCAN single point with band energies, 3 runs (4 atoms): from 4 s (96 k-points, bands at 3 k-points) to 8 s (96 k-points, bands at 78 k-points) on 4 vCPUs (AMD EPYC), summing to 17 s.", "Our DFT code, HSE06 single point with band energies (4 atoms, 108 k-points, bands at 1 k-point): 15 s on 16 vCPUs (AMD EPYC).", "Our DFT code, r²SCAN DFPT Γ-point phonons, permittivity and Born charges with their ground state (4 atoms, 150 k-points, further k-points of its own for the field's response): 31 s on 4 vCPUs (AMD EPYC).", "pydefect, finite-size charge corrections, 13 runs: 2 to 3 s each on 4 vCPUs, summing to 29 s.", "Its runs, timed or not, include those on the perfect crystal, and the semilocal search for the defect's structures."]}}